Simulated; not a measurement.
{"property": "formation energy and charge levels of a defect in a 2D semiconductor or insulator", "host": "monolayer MoS₂ (2H) under 2% biaxial tension", "formula": "MoS2", "defect": "H on a site of S", "symbol": "H_S", "series": ["Atoms on a site of S, in monolayer MoS₂ under 2% biaxial tension, with what is put in changing", "H_S in monolayer MoS₂, with the biaxial strain changing"], "method": "Plane-wave PAW DFT in our DFT code, on a free-standing monolayer that repeats only in its plane, with no symmetry and no vibrations. r²SCAN+rVV10 made 83 rough relaxations in a cell of 48 sites at one k-point, from different sites, remade bonds, random moves and net spins, and from the lowest neutral shapes among 120 relaxations in a learned potential. The search had no starts from the learned potential PET-MAD. In 3,051 other cases its starts gave a neutral form over 0.1 eV (4% of a typical gap) below the other first starts' in 1.0%, and such a form of another defect in 2.4%. That test covered only neutral states. r²SCAN+rVV10 relaxed the lowest few at each charge in the main cell of 108 sites at Γ, and HSE06, which has no dispersion here, relaxed the lowest few of those, and each charge's shape at the next. r²SCAN+rVV10 also tried HSE06's lowest. rev-vdW-DF2 relaxed only r²SCAN+rVV10's lowest, or failing that HSE06's. Each of these three functionals has its own lattice, which is strained and held. Forces were brought under 0.025 eV/Å. The charges from −2 to +2 were tried. The screened hybrid is a single point on HSE06's structure. It is r²SCAN with a share of exact exchange that follows the sheet's calculated screening, from 6% at short range to 100% at long range. Spin–orbit coupling is only in the values that name it, which are single points with any moment along the normal. Each listed charge's lowest state in the main cell was tested by our DFT code's search for lower electronic states. A charged cell is corrected to a lone defect by our own form of the dielectric-slab correction (after Komsa and others, Phys. Rev. X 4, 031044), with r²SCAN+rVV10's static polarisabilities and the far atoms' potentials.", "lab_check_and_known_error": "This kind missed its lab check for levels, sites and ionisation energies, and passed it for the type of doping. The levels were measured by tunnelling in Mo and W dichalcogenides on substrates, while these sheets are free, and are themselves uncertain by 0.1 to 0.35 eV. With spin–orbit shifts added, HSE06's one-electron levels missed 21 measured depths by 0.30 eV on average (14% of the gap, against a mark of 10%), mostly by being shallower, and ordered 87% of clearly different pairs rightly. Its charge transition levels missed 12 by 0.29 eV (15%), the screened hybrid's by 0.27 (14%), and both ordered only 55% rightly. HSE06 had the measured type of doping in 24 of 26 cases, and the site, shape or spin in 10 of 14, some of them measured on thicker crystals, and two hosts' ionisation energies missed by 3% on average. Before doubtful measurements were set aside those were 25 of 29, 10 of 15 and, for three hosts, 6%. No formation energy was checked against a measurement. In r²SCAN+rVV10, and mostly in Mo and W dichalcogenides, a cell about twice as large moved formation energies and levels by 0.02 eV on average (under 1% of the mean energy or gap), though a shallow carrier's can move by 0.2. In that functional VASP repeated 49 formation energies to 0.02 eV on average (0.7% of their mean size), and 99 levels to under 0.01 eV (0.3% of the gap). In 59 cases from across this kind, a search with three times the starts found an HSE06 state that was over 0.1 eV lower (4% of a typical gap) at 10 of 195 charges, by up to 0.85 eV, though at none in a Mo or W dichalcogenide.", "definitions": "A defect counts as named while its guests stay near their sites and no other atom leaves its own by most of a bond. Other defects of the same atoms, such as swaps, weren't searched in full. Charge transition levels are thermodynamic, between the lowest shapes and spins found at each charge, and include the weakly screened energy of charging a sheet in vacuum. Of the band gaps, only the screened hybrid's and G₀W₀'s have that energy too, so a level just beyond another method's edge (a negative depth) can be inside a free sheet's gap. The screened hybrid's depths can be a few tenths of an eV too large, as its gap is mostly wider than G₀W₀'s and lacks spin–orbit coupling. A substrate or a dielectric would narrow the gap, and make donors and acceptors shallower. A carrier spreads over the cell if its mean weight on the outer half of the atoms is over 60% of that on all. A charge that is only such a carrier isn't counted, and a method that doesn't hold a charge has no value for its levels. A defect that is positive at mid-gap acts as a donor, and one that is negative as an acceptor, while a neutral one may still be a deep trap. There two charges are given where a level lies within 0.1 eV, and a neutral defect's spread carrier counts as given up. The screening length is 2π times the in-plane polarisability. One-electron levels are Kohn–Sham eigenvalues above that method's valence band, aligned by the far atoms with no charge correction. They're among the ten bands on either side of the last filled one, less those that spread over the cell. Without spin or spin–orbit coupling each holds two electrons. HSE06's solid reservoirs have r²SCAN+rVV10's cells, which are scaled to its own minimum unless they hold layers, chains or molecules. In a limit that is rich in one of the host's elements, the monolayer sets the other's, and no further compound is considered. A method in which the monolayer is unstable against its elements has no such limits. Heights count from the bent sheet, and nearest atoms are in Å from the defect's middle, with z along the normal. Moments are Hirshfeld's. A small v is a vacancy.", "notes": ["At the charge +2, r²SCAN+rVV10 didn't hold a further hole at the defect.", "At the charge -2, HSE06 didn't hold a further electron at the defect."], "host_values": {"lattice_constants_Å": {"HSE06": [3.213], "r²SCAN+rVV10": [3.236], "rev-vdW-DF2": [3.233]}, "bonds_in_HSE06_Å": {"Mo–S": [2.4]}, "band_gap_eV": {"HSE06": 1.75, "screened hybrid": 2.24, "r²SCAN+rVV10": 1.29, "rev-vdW-DF2": 1.31, "r²SCAN+rVV10 with spin–orbit coupling": 1.29}, "valence_band_from_the_vacuum_eV": {"HSE06": -6.28, "screened hybrid": -6.51, "r²SCAN+rVV10": -6.02, "rev-vdW-DF2": -6.06, "r²SCAN+rVV10 with spin–orbit coupling": -6.01}, "static_screening_length_in_r²SCAN+rVV10_Å": 43.9, "formation_energy_eV_per_formula_unit": {"HSE06": -2.88, "r²SCAN+rVV10": -2.74, "rev-vdW-DF2": -2.64}}, "formation_energy_when_neutral_eV": {"from H₂ gas and α-S": {"HSE06": 2.71, "r²SCAN+rVV10": 2.8, "rev-vdW-DF2": 2.81}, "on the two limits": "They are lower bounds, since a guest's own compounds with the host's elements may form first, which can raise them by several eV.", "Mo-rich, with H from H₂ gas": {"HSE06": 1.27, "r²SCAN+rVV10": 1.43, "rev-vdW-DF2": 1.49}, "S-rich, with H from H₂ gas": {"HSE06": 2.71, "r²SCAN+rVV10": 2.8, "rev-vdW-DF2": 2.81}}, "charge_with_the_Fermi_level_at_mid_gap": {"HSE06": "0", "screened hybrid": "0", "r²SCAN+rVV10": "0", "rev-vdW-DF2": "0"}, "charges_stable_within_the_gap": {"HSE06": [1, 0, -1], "screened hybrid": [1, 0, -1]}, "charge_transition_levels": [{"transition": "(+1/0)", "from_the_vacuum_eV": {"HSE06": -5.88, "screened hybrid": -5.84, "r²SCAN+rVV10": -5.84, "rev-vdW-DF2": -5.78, "r²SCAN+rVV10 with spin–orbit coupling": -5.83}, "above_the_valence_band_eV": {"HSE06": 0.4, "screened hybrid": 0.67, "r²SCAN+rVV10": 0.18, "rev-vdW-DF2": 0.28, "r²SCAN+rVV10 with spin–orbit coupling": 0.18}, "below_the_conduction_band_eV": {"HSE06": 1.35, "screened hybrid": 1.57, "r²SCAN+rVV10": 1.12, "rev-vdW-DF2": 1.03, "r²SCAN+rVV10 with spin–orbit coupling": 1.11}}, {"transition": "(0/-1)", "from_the_vacuum_eV": {"HSE06": -4.91, "screened hybrid": -4.88, "r²SCAN+rVV10": -4.88, "rev-vdW-DF2": -4.82, "r²SCAN+rVV10 with spin–orbit coupling": -4.88}, "above_the_valence_band_eV": {"HSE06": 1.37, "screened hybrid": 1.62, "r²SCAN+rVV10": 1.14, "rev-vdW-DF2": 1.24, "r²SCAN+rVV10 with spin–orbit coupling": 1.14}, "below_the_conduction_band_eV": {"HSE06": 0.38, "screened hybrid": 0.61, "r²SCAN+rVV10": 0.16, "rev-vdW-DF2": 0.07, "r²SCAN+rVV10 with spin–orbit coupling": 0.15}}], "agreement_of_the_methods": "HSE06, r²SCAN+rVV10 and rev-vdW-DF2 agree on the sign of the formation energy from the elements, and span 0.10 eV, or 4% of the largest. HSE06, screened hybrid, r²SCAN+rVV10 and rev-vdW-DF2 agree on its charge at mid-gap. From the vacuum, the 4 functionals' (+1/0) levels span 0.10 eV, or 6% of HSE06's gap. From the vacuum, the 4 functionals' (0/-1) levels span 0.09 eV, or 5% of HSE06's gap.", "states": [{"charge": 1, "method": "HSE06", "net_spin_μB": 0, "structure": "One H lies 0.57 Å inwards from a site of S, with 3 Mo at 2.07 Å.", "Bader_charges_e": ["H -0.41"], "one_electron_levels_in_the_gap_eV": {"HSE06": ["1.20 (×2): empty, 65% on Mo, 27% on S, 8% on H"], "r²SCAN+rVV10 with spin–orbit coupling": ["0.64 (×2): empty", "0.68 (×2): empty"]}, "charge_correction_eV": 0.73, "nearest_atoms": ["H 0.00 0.00 0.93", "Mo -1.57 0.91 -0.05", "Mo 0.00 -1.82 -0.05", "Mo 1.58 0.91 -0.05", "S 0.00 0.00 -1.60", "S -1.57 2.73 1.50", "S 1.58 -2.73 1.49", "S 3.16 0.00 1.49", "S 1.58 2.73 1.49", "S -3.15 0.00 1.50", "S -1.57 -2.73 1.49"]}, {"charge": 0, "method": "HSE06", "net_spin_μB": 1, "structure": "One H lies 0.51 Å inwards and 0.44 Å sideways from a site of S, with 2 Mo at 1.92 Å. From it, that site's other neighbours are 1 Mo at 2.61 Å.", "largest_moments_μB": ["Mo 0.79", "Mo 0.06", "Mo 0.05"], "Bader_charges_e": ["H -0.39"], "one_electron_levels_in_the_gap_eV": {"HSE06": ["0.20: up, filled, 64% on Mo, 30% on S, 6% on H", "1.44: up, empty, 69% on Mo, 24% on S, 7% on H", "1.53: down, empty, 69% on Mo, 24% on S, 7% on H"], "r²SCAN+rVV10 with spin–orbit coupling": ["0.32: filled", "0.91: empty", "0.99: empty", "1.26: empty"]}, "nearest_atoms": ["H 0.00 0.00 0.98", "Mo 1.21 1.08 -0.05", "Mo -0.33 -1.59 -0.05", "Mo -2.04 1.17 -0.15", "S -0.39 0.23 -1.60", "S 2.79 0.19 1.50", "S 1.23 -2.52 1.50", "S 1.18 2.93 1.49", "S -1.94 -2.49 1.49", "S -1.98 2.95 1.46", "S -3.55 0.24 1.46", "Mo 2.82 -1.63 -0.05"]}, {"charge": -1, "method": "HSE06", "net_spin_μB": 2, "structure": "One H lies 0.66 Å inwards from a site of S, with 3 Mo at 2.04 and 2.06 (×2) Å.", "largest_moments_μB": ["Mo 0.68", "Mo 0.68", "Mo 0.67", "Mo -0.10", "Mo -0.10", "Mo -0.10"], "Bader_charges_e": ["H -0.38"], "one_electron_levels_in_the_gap_eV": {"HSE06": ["0.58 (×2): up, filled, 65% on Mo, 27% on S, 8% on H", "0.11: down, filled, 61% on Mo, 39% on S"], "r²SCAN+rVV10 with spin–orbit coupling": ["0.10: filled", "0.65: filled", "0.69: filled"]}, "charge_correction_eV": 0.73, "nearest_atoms": ["H 0.00 0.00 0.80", "Mo 1.58 0.92 -0.12", "Mo -0.02 -1.84 -0.12", "Mo -1.61 0.92 -0.12", "S -0.02 0.00 -1.67", "S 1.56 -2.72 1.47", "S 1.56 2.72 1.47", "S -3.16 0.00 1.47", "S -1.59 2.72 1.47", "S 3.13 0.00 1.47", "S -1.59 -2.72 1.47"], "next_states_found": [{"higher_by_eV": {"HSE06": 0.12}, "net_spin_μB": 0, "structure": "One H lies 0.58 Å inwards and 0.48 Å sideways from a site of S, with 2 Mo at 1.90 and 1.94 Å. From it, that site's other neighbours are 1 Mo at 2.60 Å. Its moments are opposed (a broken-symmetry state), so this isn't a true gap between multiplets."}]}], "lowest_neutral_shapes_of_the_search": [{"method": "r²SCAN+rVV10, roughly, in the small cell", "above_the_lowest_eV": 0.0, "net_spin_μB": 1, "structure": "One H lies 0.53 Å inwards and 0.40 Å sideways from a site of S, with 2 Mo at 1.94 Å. From it, that site's other neighbours are 1 Mo at 2.57 Å."}, {"method": "r²SCAN+rVV10, roughly, in the small cell", "above_the_lowest_eV": 0.75, "net_spin_μB": 3, "structure": "One H lies 0.66 Å inwards from a site of S, with 3 Mo at 2.07 (×2) and 2.10 Å."}], "run_times": ["r²SCAN+rVV10 single point in our DFT code (48 atoms): 21 s on 4 vCPUs (Intel Xeon).", "r²SCAN+rVV10 rough relaxations of the search, up to eight in turn, in our DFT code, 21 runs (48 atoms): 55 to 1,159 s each on 4 vCPUs (AMD EPYC 9755).", "relaxations with a learned potential, and not DFT (48 atoms): 2 s on one shared H100.", "r²SCAN+rVV10 single point in our DFT code, 5 runs (108 atoms): 31 to 145 s each on 16 vCPUs (AMD EPYC, AMD EPYC 9755, Intel Xeon, Intel Xeon 6975P-C).", "r²SCAN+rVV10 relaxation in our DFT code, 9 runs (108 atoms): 79 to 368 s each on 16 vCPUs (AMD EPYC 9755, Intel Xeon 6975P-C).", "HSE06 single point in our DFT code (108 atoms): 224 s on 16 vCPUs (Intel Xeon).", "HSE06 relaxation in our DFT code, 8 runs (108 atoms): 12 to 46 s each on one H100.", "HSE06 search for a lower electronic state in our DFT code, 3 runs (108 atoms): 43 to 54 s each on one H100.", "r²SCAN+rVV10 search for a lower electronic state in our DFT code, 4 runs (108 atoms): 369 to 897 s each on 16 vCPUs (AMD EPYC 9755, Intel Xeon 6975P-C).", "screened hybrid single point in our DFT code (108 atoms): 23 s on one H100.", "screened hybrid single point with a search for a lower electronic state in our DFT code, 3 runs (108 atoms): 47 to 99 s each on one H100.", "rev-vdW-DF2 single point in our DFT code (108 atoms): 35 s on 16 vCPUs (AMD EPYC).", "rev-vdW-DF2 relaxation with a search for a lower electronic state in our DFT code, 3 runs (108 atoms): 99 to 401 s each on 16 vCPUs (AMD EPYC 9755).", "r²SCAN+rVV10 spin–orbit single point in our DFT code (108 atoms): 21 s on one H100.", "r²SCAN+rVV10 spin–orbit single point with a search for a lower electronic state in our DFT code, 3 runs (108 atoms): 19 to 35 s each on one H100."]}